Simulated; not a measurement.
{"formula": "HfZrSi2", "space_group": "P2_1/m", "property": "relaxed structure and formation energy", "method": {"name": "r²SCAN", "program": "dft", "known_error": "On alloys and other crystals with few anions or none in our tests, it missed measured formation enthalpies by 0.05 eV per atom and volumes by 1.5% on average. Its competing phases and elements may have used any of our builds. Put on one zero, their energies agreed within 0.13 meV per atom in nine of ten, but about one magnetic run in fifty ended in another state."}, "notes": ["A learned potential took the relaxation's first steps, and DFT finished it. No distortion of lower symmetry was looked for, except any that an order of spins or orbitals brings, so the crystal may be unstable against one.", "The values with spin–orbit coupling rest on a further run, with no atom moved. All the others leave it out.", "The hull is built from a list of measured and predicted phases of these elements, in the same method. Most of those were relaxed by a learned potential and then loosely by DFT, which in a few left the potential's cell as it was.", "In our tests the cohesive energies of 22 transition metals missed by 0.4 eV per atom on average, and a compound carries its elements' errors in proportion.", "The states at the Fermi level are averaged over about 0.1 eV.", "A label such as Si1 counts that element's sites, in the structure's order.", "The formation energy is relative to hcp Hf, ω-Zr (lower in r²SCAN than its usual form) and diamond Si."], "values": {"formation_energy_eV_per_atom": -0.917, "energy_above_hull_meV_per_atom": 2, "cohesive_energy_eV_per_atom": 6.26, "band_gap_eV": 0.0, "states_at_fermi_level_per_eV_per_atom": 0.21, "unenhanced_sommerfeld_coefficient_mJ_per_K2_per_mol_of_atoms": 0.49, "density_g_per_cm3": 7.82, "volume_Å3_per_atom": 17.29, "magnetic_order": "none", "formation_energy_with_spin_orbit_eV_per_atom": -0.918, "band_gap_with_spin_orbit_eV": 0.0, "states_at_fermi_level_with_spin_orbit_per_eV_per_atom": 0.2, "dimensions_of_bonding": 3, "is_polar": false, "nearest_neighbours_Å": {"Si–Si": 2.46, "Hf–Si": 2.72, "Zr–Si": 2.72}, "neighbours": {"Hf": "7 Si (5 at 2.72, 1 at 2.86 and 1 at 2.90 Å), 2 Hf at 3.35 Å and 4 Zr (2 at 3.40 and 2 at 3.41 Å)", "Zr": "7 Si at 2.72 to 2.90 Å, 2 Zr at 3.36 Å and 4 Hf (2 at 3.40 and 2 at 3.41 Å)", "Si1": "2 Si at 2.46 Å (100° apart), 4 Hf (3 at 2.72 and 1 at 2.86 Å) and 3 Zr (2 at 2.72 and 1 at 2.90 Å)", "Si2": "2 Si at 2.46 Å (101° apart), 3 Hf (2 at 2.72 and 1 at 2.90 Å) and 4 Zr (1 at 2.73, 2 at 2.74 and 1 at 2.85 Å)"}, "lowest_mixture_of_other_formulas": [{"formula": "HfSi", "space_group": "Pnma", "share_of_atoms": 0.5, "formation_energy_eV_per_atom": -0.857, "structure_is_from": "the Materials Project"}, {"formula": "ZrSi", "space_group": "Cmcm", "share_of_atoms": 0.5, "formation_energy_eV_per_atom": -0.98, "structure_is_from": "the Materials Project"}], "energy_above_that_mixture_meV_per_atom": 2}, "structure": {"cell": {"a": 5.271, "b": 3.784, "c": 6.936, "beta": 90.24}, "sites": [["Hf", "2e", 0.1247, 0.25, 0.3252], ["Zr", "2e", 0.3739, 0.25, 0.8236], ["Si", "2e", 0.6391, 0.25, 0.458], ["Si", "2e", 0.8628, 0.25, 0.9563]], "relaxed_in": "r²SCAN", "before_relaxation": {"source": "a calculated one from the Open Quantum Materials Database", "space_group": "P2_1/m", "cell": {"a": 5.286, "b": 3.794, "c": 6.958, "beta": 90.2}, "sites": [["Hf", "2e", 0.1247, 0.25, 0.325], ["Zr", "2e", 0.3738, 0.25, 0.8234], ["Si", "2e", 0.64, 0.25, 0.4581], ["Si", "2e", 0.8618, 0.25, 0.9564]]}}, "notes_on_the_results": {"notes": ["Another structure of this formula, one from Alexandria in space group Pmc2_1, is level with the crystal, and has nearly the same volume.", "No lower state came from starting with parallel spins.", "It has no gap, as the valence and conduction bands overlap, by at least 0.64 eV.", "With spin–orbit coupling it has no gap, as the valence and conduction bands overlap by at least 0.54 eV. Without it there is none, as they overlap by at least 0.64 eV. The two overlaps come from different k-points, so a change in them needn't all be the coupling's."]}, "run_times": {"relaxation_and_ground_state": ["The learned potential PET-MAD, first guess at the structure, which DFT may not use (8 atoms): 11 s on 4 vCPUs (AMD EPYC).", "r²SCAN single point, 4 runs (8 atoms): from 11 s (240 k-points, light settings) to 24 s (240 k-points, spin-polarised, light settings) on 4 vCPUs (Intel Xeon), summing to 66 s.", "r²SCAN single point (8 atoms, 630 k-points): 6 s on 16 vCPUs (AMD EPYC).", "r²SCAN relaxation, 2 runs (8 atoms): 11 s (280 k-points, 7 steps) and 11 s (630 k-points, 4 steps) on 16 vCPUs (AMD EPYC).", "r²SCAN single point with band energies, 2 runs (8 atoms, 320 k-points): 11 s (bands at 435 k-points) and 12 s (bands at 1,500 k-points) on 16 vCPUs (AMD EPYC).", "r²SCAN single point with band energies, 2 runs (8 atoms, 320 k-points): 31 s (bands at 68 k-points) and 31 s (bands at 55 k-points) on 4 vCPUs (Intel Xeon).", "r²SCAN single point with density of states (8 atoms, 144 k-points, 1,152-point k-mesh for the density of states): 10 s on 16 vCPUs (AMD EPYC).", "r²SCAN+SOC single point with density of states (8 atoms, 144 k-points, 1,152-point k-mesh for the density of states): 37 s on 16 vCPUs (AMD EPYC).", "r²SCAN+SOC single point with band energies (8 atoms, 144 k-points, bands at 16 k-points): 9 s on 16 vCPUs (AMD EPYC).", "Together these used 38 vCPU-minutes."]}}